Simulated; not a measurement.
{"formula": "CsSCN", "space_group": "Pnma", "property": "relaxed structure and ground state", "method": {"name": "r²SCAN+rVV10", "program": "dft", "in_general": "The crystal is relaxed with density functional theory in a plane-wave PAW code, using r²SCAN+rVV10, with spin. That is r²SCAN, a meta-GGA functional, with the nonlocal rVV10 term for dispersion forces. DFT starts from a learned potential's guess (PET-MAD or PET-OMat) where that lies near the starting structure, and from the starting structure too where the guess goes far. A few collinear magnetic orders are tried wherever a moment survives, and the relaxation keeps the starting symmetry unless such an order lowers it. All this is at 0 K, for perfectly ordered crystals, without zero-point energy, spin–orbit coupling or a Hubbard U."}, "values": {"volume_Å3_per_atom": 25.44, "density_g_per_cm3": 3.12, "formation_energy_eV_per_atom": -0.583, "cohesive_energy_eV_per_atom": 4.67, "band_gap_eV": 4.65, "least_direct_gap_eV": 4.65, "magnetic_order": "none"}, "structure": {"cell": {"a": 7.885, "b": 6.186, "c": 8.346}, "sites": [["Cs", "4c", 0.1768, 0.25, 0.1094], ["C", "4c", 0.1697, 0.25, 0.5605], ["N", "4c", 0.2845, 0.25, 0.4698], ["S", "4c", 0.0153, 0.25, 0.6906]], "relaxed_in": "r²SCAN+rVV10", "starting_structure": "a calculated one from the Materials Project", "before_relaxation": {"space_group": "Pnma", "cell": {"a": 8.129, "b": 6.44, "c": 8.51}, "sites": [["Cs", "4c", 0.1805, 0.25, 0.1048], ["C", "4c", 0.1735, 0.25, 0.5589], ["N", "4c", 0.285, 0.25, 0.4678], ["S", "4c", 0.0241, 0.25, 0.6874]]}}, "notes_on_the_results": {"notes": ["Relaxed CsSCN: space group Pnma, 16 atoms in the primitive cell, 25.44 Å³ per atom, 3.12 g/cm³", "Neighbours: Cs has 4 N (1 at 3.13, 1 at 3.16 and 2 at 3.32 Å), 2 C at 3.35 Å and 4 S (1 at 3.66, 1 at 3.72 and 2 at 3.83 Å) [1 more C at 3.76 Å]. C has 1 N at 1.18 Å, 1 S at 1.63 Å (N–C–S 178°) and 2 Cs at 3.35 Å. N has 1 C at 1.18 Å and 4 Cs (1 at 3.13, 1 at 3.16 and 2 at 3.32 Å). S has 1 C at 1.63 Å and 4 Cs (1 at 3.66, 1 at 3.72 and 2 at 3.83 Å).", "Formation energy: −0.583 eV per atom, from bcc Cs (space group Im-3m), graphite (space group P6_3/mmc), N₂ molecules and orthorhombic S₈ (space group Fddd).", "Magnetism: no moments survive from a start with parallel spins.", "Band gap (r²SCAN+rVV10): 4.65 eV, direct, at a point near k = (0, 0.2, 0.5). The valence bands are as high at a point near k = (0, 0, 0.42), to within 0.01 eV. Here k is in the reciprocal axes of the conventional cell."]}, "run_times": {"this_calculation": ["r²SCAN+rVV10 single point (16 atoms, 24 k-points, spin-polarised): 16 s on 4 vCPUs (Intel Xeon).", "r²SCAN+rVV10 single point (16 atoms, 96 k-points): 4 s on 16 vCPUs (AMD EPYC).", "r²SCAN+rVV10 relaxation (16 atoms, 24 k-points, 6 steps): 6 s on 16 vCPUs (AMD EPYC).", "r²SCAN+rVV10 single point with band energies (16 atoms, 24 k-points, bands at 36 k-points): 7 s on 16 vCPUs (AMD EPYC).", "r²SCAN+rVV10 single point with band energies, 2 runs (16 atoms, 24 k-points): 9 s (bands at 12 k-points) and 10 s (bands at 7 k-points) on 4 vCPUs (Intel Xeon).", "Together these used 6.9 vCPU-minutes."]}}